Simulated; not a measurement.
{"formula": "Sr2CrCl6", "space_group": "P2_1/c", "property": "electric field gradients and quadrupole couplings", "method": {"name": "r²SCAN+U+rVV10 (U = 1 eV on Cr)", "program": "dft", "known_error": "In our tests on 74 crystals, none a known magnet or with a U, 83 quadrupole couplings lay typically 10% from the measured ones, but small ones can be far off, and in four salts with nearly degenerate d orbitals Fe's Mössbauer splittings were mostly 1.6 to 3 times too large."}, "notes": ["The gradients are for atoms at rest. Vzz is the tensor's principal value of largest size. A coupling is the size of eQVzz/h, for the isotope's tabulated quadrupole moment Q (Stone, IAEA, INDC(NDS)-0833, 2021). A site's number counts its element's sites in the structure's order.", "The gradients are those of the magnetic state, whose order, uneven filling of the orbitals or slight distortion can give a site a gradient or an asymmetry that the structure's symmetry forbids. Where it makes a site's atoms differ, the largest is given. An NQR line leaves out the hyperfine field of that order, which would split it.", "The remaining notes are on the crystal's structure and ground state.", "In our tests on five chlorides and bromides, the gap in r²SCAN with a U was up to 1.5 eV too narrow.", "r²SCAN+U+rVV10 can choose the wrong magnetic order, or give one to a crystal that really has none."], "caution": "The crystal's structure or ground state is in some doubt; see the notes after the results.", "structure": {"cell": {"a": 6.33, "b": 7.773, "c": 10.987, "beta": 123.94}, "sites": [["Sr", "4e", 0.2857, 0.1145, 0.7409], ["Cr", "2a", 0, 0, 0], ["Cl", "4e", 0.1393, 0.0282, 0.25], ["Cl", "4e", 0.2223, 0.6831, 0.0583], ["Cl", "4e", 0.3736, 0.1573, 0.0516]], "relaxed_in": "r²SCAN+U+rVV10 (U = 1 eV on Cr)", "starting_structure": "a calculated one from the Alexandria database"}, "values": {"sites": {"Sr": {"Vzz_1e21_V_per_m2": -2.69, "asymmetry": 0.76, "isotope": "87Sr", "quadrupole_coupling_size_MHz": 19.9, "highest_NQR_line_MHz": 3.15}, "Cr": {"Vzz_1e21_V_per_m2": -6.84, "asymmetry": 0.26, "isotope": "53Cr", "quadrupole_coupling_size_MHz": 24.8, "highest_NQR_line_MHz": 12.6}, "Cl1": {"Vzz_1e21_V_per_m2": 5.65, "asymmetry": 0.47, "Vzz_axis": "towards a neighbouring Cr", "isotope": "35Cl", "quadrupole_coupling_size_MHz": 11.2, "highest_NQR_line_MHz": 5.78}, "Cl2": {"Vzz_1e21_V_per_m2": -5.14, "asymmetry": 0.32, "Vzz_axis": "at 69° to its shortest bond (to Cr)", "isotope": "35Cl", "quadrupole_coupling_size_MHz": 10.2, "highest_NQR_line_MHz": 5.17}, "Cl3": {"Vzz_1e21_V_per_m2": 4.64, "asymmetry": 0.29, "Vzz_axis": "towards a neighbouring Cr", "isotope": "35Cl", "quadrupole_coupling_size_MHz": 9.16, "highest_NQR_line_MHz": 4.65}}}, "ground_state": {"method": "r²SCAN+U+rVV10", "program": "dft", "energy_above_hull_meV_per_atom": 1, "magnetic_order": "ferromagnetic", "kind_of_order_is_decided_in_this_method": false}, "notes_on_the_results": {"notes": ["By Löwdin's projections, Cl1's p orbital along the axis of Vzz holds 1.76 electrons, and the two across it 1.86 each on average; Cl2's p orbital along the axis of Vzz holds 1.89 electrons, and the two across it 1.82 each on average; Cl3's p orbital along the axis of Vzz holds 1.78 electrons, and the two across it 1.84 each on average. These counts move charge from anions to cations, so they compare only between sites with like neighbours, and to about 0.03 electron. In our tests an imbalance of under 0.2 electron followed the gradient poorly.", "The remaining notes are on the crystal's structure and ground state.", "The magnetic order is undecided, since the lowest states are too close to rank with confidence.", "The gap depends on the order: in r²SCAN+U+rVV10 and on the same k-points, another state, with opposed spins and no net moment, has a gap that is 0.05 eV wider.", "The electrons with a U may settle in several states, and this is the lowest that a search found in this cell."]}, "run_times": {"this_property": ["r²SCAN+U+rVV10 single point with electric field gradients (18 atoms, 80 k-points, spin-polarised): 79 s on 16 vCPUs (Intel Xeon).", "r²SCAN+U+rVV10 single point (18 atoms, 80 k-points, spin-polarised): 51 s on 16 vCPUs (Intel Xeon).", "Together these used 35 vCPU-minutes."]}}